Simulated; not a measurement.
{"formula": "Li14Mn2S9", "space_group": "P-3", "property": "effective masses", "method": {"name": "r²SCAN without spin–orbit coupling or phonons, as the bare bands' conductivity masses, averaged over each edge's carriers at 300 K", "program": "The DFT code and BoltzTraP2 26.3.1", "known_error": "We have no test on magnets or on bands as narrow as its holes', whose masses depend strongly on the functional, and whose real carriers often hop as small polarons."}, "notes": ["A carrier's mass is the harmonic mean over directions.", "The distance to the next band is the least at one k-point, among the states within 0.1 eV of the edge.", "The masses are averaged over magnetic domains.", "The moments are held in their order, which a real crystal may have lost at 300 K. Another order, even of nearly the same energy, can halve or double a heavy mass.", "The remaining notes are on the crystal's structure and ground state.", "r²SCAN can choose the wrong magnetic order, or give one to a crystal that really has none."], "caution": "The crystal's structure or ground state is in some doubt; see the notes after the results.", "values": {"electron_mass_mₑ": 1.2, "electron_masses_by_direction_mₑ": {"in the ab plane": 1.1, "along c": 1.3}, "electron_density_of_states_mass_mₑ": 1.4, "effective_density_of_conduction_states_at_300_K_per_cm3": 4.1e+19, "distance_to_the_next_conduction_band_of_its_spin_eV": 0.08, "hole_mass_mₑ": 3.3, "hole_masses_by_direction_mₑ": {"in the ab plane": 6.1, "along c": 1.7}, "hole_density_of_states_mass_mₑ": 6.0, "effective_density_of_valence_states_at_300_K_per_cm3": 3.7e+20, "distance_to_the_next_valence_band_of_its_spin_eV": 0.02}, "structure": {"cell": {"a": 7.04, "c": 9.873}, "sites": [["Li", "2c", 0, 0, 0.2511], ["Li", "6g", 0.0229, 0.3467, 0.0891], ["Li", "6g", 0.0386, 0.6773, 0.4111], ["Mn", "2d", "1/3", "2/3", 0.7441], ["S", "1a", 0, 0, 0], ["S", "2d", "1/3", "2/3", 0.986], ["S", "6g", 0.0258, 0.6883, 0.6616]], "relaxed_in": "r²SCAN", "starting_structure": "a calculated one from the Materials Project"}, "ground_state": {"method": "r²SCAN", "program": "dft", "energy_above_hull_meV_per_atom": 15, "magnetic_order": "antiferromagnetic"}, "notes_on_the_results": {"notes": ["The magnetic cell is twice as large as the crystal's primitive cell. That folds the bands, so the next band can be the same one, brought from another wavevector.", "The remaining notes are on the crystal's structure and ground state.", "Without a U, the gap in r²SCAN of a compound with moments on an open d shell can be several times too narrow."]}, "run_times": {"this_property": ["r²SCAN single point with band energies, 7 runs (50 atoms, 72 k-points, spin-polarised): from 70 s (bands at 37 k-points) to 13 min (bands at 289 k-points) on 16 vCPUs, summing to 35 min.", "BoltzTraP2, band interpolation and Boltzmann transport (50 atoms, 28 bands, 556 irreducible k-points): 8 s on 4 vCPUs (Intel Xeon).", "Together these used 9.4 vCPU-hours."]}}